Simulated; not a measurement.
{"formula": "CsSm(CO3)2", "space_group": "C2/c", "property": "point defect", "of": {"defect": "Sm vacancy"}, "method": {"name": "r²SCAN supercell at one k-point, searched from several starting structures in PBEsol, corrected for its size, and set against HSE06's band edges", "program": "VASP 6.6.1, with our DFT code for the band edges and the permittivity, and pydefect 0.10.1 for the correction"}, "notes": ["Charges from +3 to −3 were calculated, in a supercell of 80 atoms whose images lie 9.5 Å apart. There, at one mean-value k-point, away from Γ, VASP relaxed 60 defect structures with PBEsol, and then, with r²SCAN, the best at each charge that the defect held. A relaxation stops, often at its first step in the second functional, once it is predicted to gain under 4 meV more in the first or 8 meV in the second, and that gain is counted. One that runs out of steps may have up to 50 meV left. The size correction (after Kumagai and Oba) uses a static permittivity of 7.7 to 8.0 by axis.", "Each charge's spin was chosen at a k-point that splits degenerate levels, and in PBEsol unless another came close there, so a higher one may be the true one. Only the nearest neighbours are listed, so longer bonds may be left out.", "The remaining notes are on the crystal's structure and ground state.", "Sm is calculated as trivalent, with its 4f electrons held in the core, so their moment and levels are left out. Its PAW file is pslibrary's, regenerated with an added f projector that was set by agreement with VASP.", "Sm's empty 4f level may really lie below the conduction band, and narrow the gap.", "The gap in r²SCAN is usually too narrow, unless a real 4f level lies inside it."], "caution": "Some of these results are doubtful; see the notes after them.", "values": {"stable_charges": null, "transition_levels": null, "formation_energy_with_fermi_level_at_valence_band_top_eV": null, "formation_energy_with_fermi_level_in_mid_gap_eV": null}, "structure": {"cell": {"a": 9.132, "b": 9.396, "c": 7.411, "beta": 111.13}, "sites": [["Cs", "4e", 0, 0.1, 0.25], ["Sm", "4e", 0, 0.5951, 0.25], ["C", "8f", 0.2207, 0.3739, 0.2401], ["O", "8f", 0.0855, 0.3811, 0.0971], ["O", "8f", 0.1779, 0.2202, 0.753], ["O", "8f", 0.2438, 0.4671, 0.3742]], "relaxed_in": "r²SCAN", "starting_structure": "a calculated one from the Alexandria database"}, "ground_state": {"method": "r²SCAN", "program": "our DFT code", "energy_above_hull_meV_per_atom": 13, "magnetic_order_without_4f_moments": "none"}, "notes_on_the_results": {"notes": ["The band edges are HSE06's, by our DFT code, 6.0 eV apart. Aligned by the mean electrostatic potential, HSE06's valence-band top lies 0.86 eV below r²SCAN's, and its conduction-band bottom 0.42 eV above r²SCAN's, whose gap is 4.76 eV with the supercell's settings. The 4f electrons of Sm are held in the core, so any band edge, level or trapping that they would bring is left out. Unless it is said below, a deep level stays put while those edges move, so its depth changes by that edge's shift.", "The defect's levels aren't settled, since at a charge of 0 a run didn't finish or didn't settle.", "The study goes on without counting those runs of the defect, so none of the numbers below is settled. The perfect crystal itself may gain by the distortion that one of the defect's states sets off. As the Fermi level rises through the gap, the defect's charge goes from +1 to −2, then −3. (+1/−2) isn't settled: at a charge of 0, a state that holds its hole may be missing. The charge of +1 may not be stable at all, since the state at a charge of 0 may lie lower. (−2/−3) lies 3.36 eV above the valence-band top and 2.68 eV below the conduction-band bottom: its hole traps itself on a single O (one with 1 C and 3 Cs neighbours). That comes from the closed shell's own orbital, counted from the band edge, which avoids the self-interaction that spreads such a carrier. This level moves with that edge, so HSE06's shift is no part of its depth.", "At a charge of −3, its 8 nearest O (at first 2.37 to 2.56 Å away) move by up to 0.4 Å outwards. At a charge of +1, with two unpaired electrons and 98% of the atoms' spin on two O, one O atom nearby moves 2.4 Å, into the empty site, and then has 1 O at 1.23 Å, while one other O atom moves 1.8 Å away from the site. At a charge of −2 the defect has the trapped hole. 68% of its orbital is on one O, with 30% in all on two more O nearby. The first O's bond to C, of 1.25 Å, lengthens by 0.04 Å, and its 3 bonds to Cs, of 3.03 to 3.79 Å, lengthen by between 0.02 and 0.38 Å.", "Formation energy, not settled: 2.11 eV with the Fermi level in mid-gap (3.85 eV at the valence-band top and −6.61 eV at the conduction-band bottom), under the conditions of growth that favour the defect most, with a chemical potential, counted from the element at 0 K, of −9.33 eV for Sm, in equilibrium with O₂ gas at 1000 K and 1 bar, solid CO₂ from the Materials Project and solid Cs₂C₂O₅ from our own calculations. Under the conditions that favour it least, it costs 3.78 eV more. Where the energy is below zero, the defect would form until it had moved the Fermi level.", "At a charge of −2 the defect can capture an electron from the conduction-band bottom, which frees 2.68 eV. Its luminescence isn't settled, since its levels aren't, so these numbers are only for information. The atoms then move, by 6.2 amu^½ Å in mass-weighted distance, and give 1.30 eV to phonons, so the emission peaks at 1.38 eV. Of that relaxation, 0.41 eV is the correction for the cell's size, mostly for the ions' polarisation beyond it. The motion and its forces are only those within the cell. By the forces that set off that motion, the phonons' mean energy is 105 meV, and so the Huang–Rhys factor is 12. That makes the band 0.87 eV wide at half its height in the cold, and 0.89 eV at 300 K. The two states' parabolas cross 0.36 eV up, which is the classical barrier to capture without light. Any error in HSE06's gap passes into these energies.", "At a charge of +2, +1, 0 and −1 at least one starting structure didn't settle, or rearranged the whole cell, and is left out. At a charge of −1 or above, the vacancy's holes can bond the anions around it in many ways. So further starting structures brought those anions together, or moved one towards the empty site. The most promising new structures, if any, were also relaxed in r²SCAN, and count where it finds them clearly lower. A still lower one isn't ruled out.", "These further numbers aren't settled. A state at a charge of 0 isn't counted, since this method can't put a further, loosely held hole on the same footing as the trapped first one. If it is counted, then by r²SCAN's own states, at +3, +2, +1, 0, −1, −2 and −3, without the trapped one, the metastable (0/−1) lies 1.27 eV above the valence-band top, and (+1/−1) lies 1.52 eV above the valence-band top.", "The remaining notes are on the crystal's structure and ground state.", "The crystal lies 13 meV per atom above another structure of this formula, one built by analogy with a form of CsPrC₂O₆, in space group P-1."], "on_the_method": {"known_error": "This sort of defect wasn't checked systematically, but donors' levels deeper than 0.1 eV were 0.4 eV from measured ones on average, and anion vacancies' 0.6 eV; formation energies were 0.5 eV off for Schottky and Frenkel pairs, nearly all in halides, and a like calculation of neutral oxygen vacancies was 0.8 eV off."}}, "run_times": {"this_property": ["Our DFT code, r²SCAN single point (20 atoms, 36 k-points): 16 s on 4 vCPUs (Intel Xeon).", "Our DFT code, HSE06 single point with band energies (20 atoms, 18 k-points, bands at 1 k-point): 37 s on 16 vCPUs (AMD EPYC).", "Our DFT code, r²SCAN single point with band energies (20 atoms, 63 k-points, bands at 4 k-points): 33 s on 4 vCPUs (Intel Xeon).", "Our DFT code, r²SCAN DFPT Γ-point phonons, permittivity and Born charges with their ground state (20 atoms, 36 k-points): 3.6 min on 16 vCPUs (AMD EPYC).", "pydefect, finite-size charge corrections, 73 runs: 2 to 6 s each on 4 vCPUs, summing to 2.9 min.", "Its runs, timed or not, include those on the perfect crystal, and any on an element, but not those behind its hull of competing phases."]}}